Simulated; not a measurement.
{"material": "monolayer α-In₂Se₃ (tetrahedral In down) on VS₂", "family": "contacts to monolayer semiconductors", "design": {"channel": "tetra-down-In2Se3", "contact": "VS2", "face": null}, "system": "monolayer α-In₂Se₃ (tetrahedral In down) on VS₂", "channel": "α-In₂Se₃ (tetrahedral In down)", "contact": "VS₂", "contact_structure": "1T", "contact_face": "(0001)", "method": "One unstrained sheet on a slab of the contact, relaxed in r²SCAN+rVV10 by our DFT code, with 0.1 eV of Gaussian smearing, from a structure that the learned potential PET-MAD had chosen and relaxed. The free sheet's HSE06 band edges, with spin–orbit shifts from r²SCAN in VASP, are placed by the electrostatic potential at the sheet's innermost atoms. The values are the cells' weighted mean.", "check_against_measurements": {"summary": "Against published spectra of 18 monolayers on clean conductors (such as those of Bruix et al.), hole barriers were 0.20 eV off (root mean square, and 0.64 at worst), and the change from one channel to another 0.13 eV off, while three monolayer transistors' electron barriers (Xing et al. and Liu et al.) were 0.16 to 0.63 eV under the calculated ones. The change from one contact to another is much less sure: in those spectra it was 0.23 eV off, no better than predicting no change (0.20), and in devices, mostly of thicker flakes that were calculated as one sheet, it was 0.34 eV off against 0.42, a gain that rests on one laboratory's series, with only 5 of 14 large calculated changes measured at half their size or more. One more measured contact gave no result, as its relaxation didn't settle. A later comparison, with one spectrum each of MoSSe, WSSe, PtTe₂, phosphorene, arsenene and PbI₂ (such as that of Sakano et al.), was worse: their hole barriers were 0.38 eV off (0.73 for phosphorene), and a change of channel 0.41 eV, against 0.73 for predicting none. Beyond those, only the dichalcogenides of Mo and W, PtSe₂, InSe and GaSe were compared. The other properties, the metallic compounds and most of the other contacts weren't.", "properties": {"electron barrier": {"bar": "missed, with an error of 0.23 eV in a change of contact in spectra, against 0.20 for predicting no change, though it met the bar in devices and, over all the spectra, for a change of channel", "least_change_taken_as_resolved": "0.45 eV"}, "hole barrier": {"bar": "missed, with an error of 0.23 eV in a change of contact in spectra, against 0.20 for predicting no change, though it met the bar in devices and, over all the spectra, for a change of channel", "least_change_taken_as_resolved": "0.45 eV"}}, "failed": {"a barrier's change between two contacts, against spectra": "an error in a change of 0.23 eV, against a bar of 0.40 and 0.20 for predicting no change, though it beat that against devices"}}, "limits": "This is an ideal, clean and static contact to an undoped sheet, unlike a metal that is evaporated straight onto one. The free sheet's edges are moved rigidly, which leaves out the contact's screening of the gap and the mixing of their states. Barriers read from transistors can be far lower. Only pure Fe, Co and Ni have spin, and no charge density wave is looked for, though a contact's free top layer can relax into one. The sheet can shift one thin slab's work function by up to about 0.3 eV.", "notes": ["its edges are moved with the potential at its middle, so once carriers enter a band that lies on one side, the barriers can be off by about 0.3 eV"], "definitions": "The electron barrier is the sheet's conduction edge less the Fermi level, and the hole barrier the Fermi level less its valence edge. The spacing is between the two facing planes of atoms. The work of separation parts the two without letting either relax.", "free_sheet": {"structure": "α", "lattice_A": [4.028, 4.028], "ionisation_energy_eV": 5.498, "electron_affinity_eV": 3.96}, "values": {"electron_barrier_eV": 1.292, "hole_barrier_eV": 0.246, "work_function_of_slab_underside_eV": 5.681, "vacuum_level_change_on_adding_sheet_eV": 0.941, "rigid_work_of_separation_J_per_m2": 0.26, "spacing_between_outer_planes_A": 3.325}, "cells": [{"contact_thickness": "2 layers", "contact_strains": [-0.0436, -0.0436], "area_A2": 56.2, "weight": 0.112, "values": {"electron_barrier_eV": 1.282, "hole_barrier_eV": 0.255, "work_function_of_slab_underside_eV": 5.583, "vacuum_level_change_on_adding_sheet_eV": 1.031, "rigid_work_of_separation_J_per_m2": 0.257, "spacing_between_outer_planes_A": 3.393}, "largest_force_eV_per_A": 0.006, "structure_from_learned_potential": {"cell_A": [[8.056, 0.0, 0.0], [-4.028, 6.976, 0.0], [0.0, 0.0, 33.323]], "symbols": ["Se", "In", "Se", "In", "Se", "Se", "In", "Se", "In", "Se", "Se", "In", "Se", "In", "Se", "Se", "In", "Se", "In", "Se", "S", "S", "S", "S", "S", "S", "S", "V", "V", "V", "V", "V", "V", "V", "S", "S", "S", "S", "S", "S", "S", "S", "S", "S", "S", "S", "S", "S", "V", "V", "V", "V", "V", "V", "V", "S", "S", "S", "S", "S", "S", "S"], "positions_A": [[2.693, 6.447, 19.58], [2.697, 8.769, 20.82], [2.726, 8.765, 23.33], [4.751, 7.597, 25.006], [2.739, 6.437, 26.323], [0.695, 9.937, 19.581], [0.684, 12.267, 20.802], [0.714, 12.26, 23.314], [2.738, 11.087, 25.001], [0.726, 9.933, 26.322], [6.738, 6.449, 19.584], [6.749, 8.765, 20.826], [6.767, 8.769, 23.335], [8.776, 7.602, 25.027], [6.76, 6.432, 26.321], [4.728, 9.924, 19.618], [4.715, 12.257, 20.822], [4.745, 12.261, 23.332], [6.764, 11.09, 25.013], [4.75, 9.923, 26.316], [0.044, 0.008, 16.221], [2.908, 1.005, 16.225], [0.606, 2.992, 16.184], [-1.693, 4.972, 16.221], [5.794, 1.99, 16.222], [3.474, 3.992, 16.222], [1.177, 5.977, 16.223], [1.192, 1.33, 14.703], [4.062, 2.33, 14.728], [1.755, 4.329, 14.702], [-0.548, 6.313, 14.728], [-1.125, 3.315, 14.701], [4.636, 5.315, 14.725], [6.365, 0.328, 14.727], [-0.544, 1.657, 13.213], [2.341, 2.662, 13.213], [0.027, 4.658, 13.213], [-2.267, 6.642, 13.218], [5.205, 3.657, 13.218], [2.914, 5.654, 13.217], [4.636, 0.667, 13.231], [0.0, 0.0, 10.002], [2.877, 0.997, 10.002], [0.575, 2.99, 10.002], [-1.726, 4.983, 10.002], [5.754, 1.993, 10.002], [3.452, 3.986, 10.002], [1.151, 5.98, 10.002], [1.151, 1.329, 8.503], [4.028, 2.326, 8.503], [1.726, 4.319, 8.503], [-0.575, 6.312, 8.503], [-1.151, 3.322, 8.503], [4.603, 5.315, 8.503], [6.33, 0.332, 8.503], [-0.575, 1.661, 7.0], [2.302, 2.658, 7.0], [0.0, 4.651, 7.0], [-2.302, 6.644, 7.0], [5.179, 3.654, 7.0], [2.877, 5.648, 7.0], [4.603, 0.664, 7.0]]}, "structure_after_dft": {"cell_A": [[8.056, 0.0, 0.0], [-4.028, 6.976, 0.0], [0.0, 0.0, 33.323]], "symbols": ["Se", "In", "Se", "In", "Se", "Se", "In", "Se", "In", "Se", "Se", "In", "Se", "In", "Se", "Se", "In", "Se", "In", "Se", "S", "S", "S", "S", "S", "S", "S", "V", "V", "V", "V", "V", "V", "V", "S", "S", "S", "S", "S", "S", "S", "S", "S", "S", "S", "S", "S", "S", "V", "V", "V", "V", "V", "V", "V", "S", "S", "S", "S", "S", "S", "S"], "positions_A": [[2.72, 6.442, 19.519], [2.719, 8.765, 20.763], [2.72, 8.767, 23.274], [4.736, 7.605, 24.951], [2.724, 6.442, 26.27], [0.711, 9.933, 19.519], [0.71, 12.259, 20.756], [0.708, 12.258, 23.268], [2.722, 11.095, 24.951], [0.71, 9.934, 26.27], [6.755, 6.445, 19.521], [6.762, 8.765, 20.768], [6.755, 8.767, 23.278], [8.764, 7.606, 24.959], [6.748, 6.442, 26.27], [4.743, 9.928, 19.549], [4.738, 12.261, 20.766], [4.737, 12.26, 23.277], [6.751, 11.094, 24.953], [4.736, 9.931, 26.266], [0.023, 0.005, 16.134], [2.891, 1.005, 16.144], [0.584, 2.992, 16.103], [-1.716, 4.974, 16.136], [5.772, 1.986, 16.139], [3.456, 3.992, 16.138], [1.156, 5.98, 16.144], [1.19, 1.332, 14.618], [4.039, 2.334, 14.632], [1.725, 4.346, 14.621], [-0.573, 6.312, 14.632], [-1.158, 3.301, 14.618], [4.616, 5.313, 14.634], [6.353, 0.322, 14.63], [-0.562, 1.655, 13.134], [2.317, 2.665, 13.134], [0.005, 4.654, 13.135], [-2.287, 6.64, 13.134], [5.183, 3.654, 13.131], [2.892, 5.652, 13.132], [4.615, 0.665, 13.149], [0.0, 0.0, 10.14], [2.877, 0.997, 10.14], [0.575, 2.99, 10.14], [-1.726, 4.983, 10.14], [5.754, 1.993, 10.14], [3.452, 3.986, 10.14], [1.151, 5.98, 10.14], [1.151, 1.329, 8.65], [4.028, 2.326, 8.65], [1.726, 4.319, 8.65], [-0.575, 6.312, 8.65], [-1.151, 3.322, 8.65], [4.603, 5.315, 8.65], [6.33, 0.332, 8.65], [-0.575, 1.661, 7.141], [2.302, 2.658, 7.141], [0.0, 4.651, 7.141], [-2.302, 6.644, 7.141], [5.179, 3.654, 7.141], [2.877, 5.648, 7.141], [4.603, 0.664, 7.141]]}}, {"contact_thickness": "2 layers", "contact_strains": [0.0055, 0.0055], "area_A2": 168.6, "weight": 0.888, "values": {"electron_barrier_eV": 1.293, "hole_barrier_eV": 0.244, "work_function_of_slab_underside_eV": 5.693, "vacuum_level_change_on_adding_sheet_eV": 0.93, "rigid_work_of_separation_J_per_m2": 0.261, "spacing_between_outer_planes_A": 3.316}, "largest_force_eV_per_A": 0.016, "structure_from_learned_potential": {"cell_A": [[0.0, 13.953, 0.0], [-12.083, -6.976, 0.0], [0.0, 0.0, 32.938]], "symbols": ["Se", "In", "Se", "In", "Se", "Se", "In", "Se", "In", "Se", "Se", "In", "Se", "In", "Se", "Se", "In", "Se", "In", "Se", "Se", "In", "Se", "In", "Se", "Se", "In", "Se", "In", "Se", "Se", "In", "Se", "In", "Se", "Se", "In", "Se", "In", "Se", "Se", "In", "Se", "In", "Se", "Se", "In", "Se", "In", "Se", "Se", "In", "Se", "In", "Se", "Se", "In", "Se", "In", "Se", "S", "S", "S", "S", "S", "S", "S", "S", "S", "S", "S", "S", "S", "S", "S", "S", "S", "S", "S", "V", "V", "V", "V", "V", "V", "V", "V", "V", "V", "V", "V", "V", "V", "V", "V", "V", "V", "V", "S", "S", "S", "S", "S", "S", "S", "S", "S", "S", "S", "S", "S", "S", "S", "S", "S", "S", "S", "S", "S", "S", "S", "S", "S", "S", "S", "S", "S", "S", "S", "S", "S", "S", "S", "S", "S", "S", "V", "V", "V", "V", "V", "V", "V", "V", "V", "V", "V", "V", "V", "V", "V", "V", "V", "V", "V", "S", "S", "S", "S", "S", "S", "S", "S", "S", "S", "S", "S", "S", "S", "S", "S", "S", "S", "S"], "positions_A": [[-10.292, -3.011, 19.19], [-10.293, -0.696, 20.426], [-10.277, -0.69, 22.938], [-8.258, -1.863, 24.614], [-10.268, -3.03, 25.926], [-6.254, -3.021, 19.195], [-6.263, -0.698, 20.423], [-6.244, -0.693, 22.935], [-4.228, -1.865, 24.62], [-6.245, -3.026, 25.927], [-8.277, 0.457, 19.194], [-8.273, 2.783, 20.42], [-8.255, 2.794, 22.933], [-6.242, 1.626, 24.622], [-8.257, 0.462, 25.927], [-10.295, 3.938, 19.203], [-10.288, 6.281, 20.401], [-10.272, 6.283, 22.919], [-8.258, 5.115, 24.612], [-10.271, 3.954, 25.925], [-4.253, 0.475, 19.197], [-4.25, 2.791, 20.434], [-4.228, 2.796, 22.945], [-2.213, 1.624, 24.622], [-4.227, 0.46, 25.93], [-6.253, 3.947, 19.197], [-6.254, 6.275, 20.426], [-6.24, 6.279, 22.938], [-4.228, 5.113, 24.633], [-6.248, 3.951, 25.933], [-8.256, 7.445, 19.196], [-8.278, 9.776, 20.415], [-8.261, 9.773, 22.928], [-6.245, 8.599, 24.621], [-8.261, 7.438, 25.925], [-0.228, 0.48, 19.202], [-0.226, 2.803, 20.423], [-0.206, 2.801, 22.935], [1.812, 1.624, 24.607], [-0.196, 0.459, 25.924], [-2.242, 3.963, 19.197], [-2.238, 6.278, 20.436], [-2.219, 6.282, 22.947], [-0.202, 5.114, 24.627], [-2.213, 3.947, 25.938], [-4.24, 7.44, 19.198], [-4.254, 9.764, 20.432], [-4.232, 9.766, 22.943], [-2.215, 8.602, 24.629], [-4.231, 7.44, 25.938], [-0.229, 7.432, 19.195], [-0.232, 9.759, 20.421], [-0.209, 9.767, 22.934], [1.813, 8.605, 24.618], [-0.197, 7.44, 25.935], [-2.249, 10.924, 19.195], [-2.243, 13.253, 20.418], [-2.22, 13.257, 22.932], [-0.201, 12.09, 24.609], [-2.211, 10.93, 25.931], [-10.818, -4.071, 15.856], [-7.654, -3.68, 15.899], [-9.543, -1.094, 15.918], [-11.429, 1.508, 15.88], [-6.362, -0.724, 15.932], [-8.28, 1.875, 15.887], [-10.179, 4.443, 15.785], [-3.152, -0.368, 15.885], [-5.096, 2.215, 15.921], [-7.035, 4.805, 15.857], [-8.937, 7.341, 15.8], [0.016, -0.011, 15.786], [-1.897, 2.548, 15.889], [-3.83, 5.152, 15.93], [-5.755, 7.726, 15.898], [-0.629, 5.505, 15.925], [-2.531, 8.104, 15.923], [-4.444, 10.662, 15.916], [-1.235, 11.045, 15.84], [-9.344, -2.914, 14.451], [-6.159, -2.566, 14.479], [-8.051, 0.017, 14.476], [-9.954, 2.581, 14.39], [-4.872, 0.366, 14.477], [-6.763, 2.951, 14.449], [-8.682, 5.522, 14.339], [-1.706, 0.736, 14.394], [-3.596, 3.315, 14.476], [-5.499, 5.886, 14.452], [-7.426, 8.461, 14.415], [-10.613, -5.857, 14.338], [-0.437, 3.692, 14.444], [-2.333, 6.25, 14.489], [-4.245, 8.81, 14.476], [-11.241, -0.35, 14.471], [-1.064, 9.176, 14.434], [-2.977, 11.738, 14.438], [-11.876, 5.141, 14.324], [-11.03, -2.181, 13.011], [-7.84, -1.818, 13.027], [-9.744, 0.72, 13.004], [-11.666, 3.281, 12.942], [-6.567, 1.103, 13.025], [-8.453, 3.66, 12.953], [-10.385, 6.256, 12.896], [-3.419, 1.486, 13.007], [-5.286, 4.05, 13.014], [-7.174, 6.633, 12.961], [-9.105, -4.731, 12.962], [-0.238, 1.871, 12.952], [-2.133, 4.426, 13.023], [-4.016, 6.989, 13.026], [-5.923, 9.571, 13.014], [-0.853, 7.336, 13.018], [-2.769, 9.909, 13.004], [-4.68, -1.459, 13.023], [-1.52, 12.855, 12.946], [-10.812, -4.039, 9.892], [-7.632, -3.672, 9.892], [-9.54, -1.102, 9.892], [-11.448, 1.469, 9.892], [-6.36, -0.734, 9.892], [-8.268, 1.836, 9.892], [-10.176, 4.406, 9.892], [-3.18, -0.367, 9.892], [-5.088, 2.203, 9.892], [-6.996, 4.773, 9.892], [-8.904, 7.344, 9.892], [0.0, 0.0, 9.892], [-1.908, 2.57, 9.892], [-3.816, 5.14, 9.892], [-5.724, 7.711, 9.892], [-0.636, 5.508, 9.892], [-2.544, 8.078, 9.892], [-4.452, 10.648, 9.892], [-1.272, 11.015, 9.892], [-9.328, -2.937, 8.449], [-6.148, -2.57, 8.449], [-8.056, 0.0, 8.449], [-9.964, 2.57, 8.449], [-4.876, 0.367, 8.449], [-6.784, 2.937, 8.449], [-8.692, 5.508, 8.449], [-1.696, 0.734, 8.449], [-3.604, 3.305, 8.449], [-5.512, 5.875, 8.449], [-7.42, 8.445, 8.449], [-10.6, -5.875, 8.449], [-0.424, 3.672, 8.449], [-2.332, 6.242, 8.449], [-4.24, 8.812, 8.449], [-11.236, -0.367, 8.449], [-1.06, 9.18, 8.449], [-2.968, 11.75, 8.449], [-11.872, 5.14, 8.449], [-11.024, -2.203, 7.0], [-7.844, -1.836, 7.0], [-9.752, 0.734, 7.0], [-11.66, 3.305, 7.0], [-6.572, 1.102, 7.0], [-8.48, 3.672, 7.0], [-10.388, 6.242, 7.0], [-3.392, 1.469, 7.0], [-5.3, 4.039, 7.0], [-7.208, 6.609, 7.0], [-9.116, -4.773, 7.0], [-0.212, 1.836, 7.0], [-2.12, 4.406, 7.0], [-4.028, 6.976, 7.0], [-5.936, 9.547, 7.0], [-0.848, 7.344, 7.0], [-2.756, 9.914, 7.0], [-4.664, -1.469, 7.0], [-1.484, 12.851, 7.0]]}, "structure_after_dft": {"cell_A": [[0.0, 13.953, 0.0], [-12.083, -6.976, 0.0], [0.0, 0.0, 32.938]], "symbols": ["Se", "In", "Se", "In", "Se", "Se", "In", "Se", "In", "Se", "Se", "In", "Se", "In", "Se", "Se", "In", "Se", "In", "Se", "Se", "In", "Se", "In", "Se", "Se", "In", "Se", "In", "Se", "Se", "In", "Se", "In", "Se", "Se", "In", "Se", "In", "Se", "Se", "In", "Se", "In", "Se", "Se", "In", "Se", "In", "Se", "Se", "In", "Se", "In", "Se", "Se", "In", "Se", "In", "Se", "S", "S", "S", "S", "S", "S", "S", "S", "S", "S", "S", "S", "S", "S", "S", "S", "S", "S", "S", "V", "V", "V", "V", "V", "V", "V", "V", "V", "V", "V", "V", "V", "V", "V", "V", "V", "V", "V", "S", "S", "S", "S", "S", "S", "S", "S", "S", "S", "S", "S", "S", "S", "S", "S", "S", "S", "S", "S", "S", "S", "S", "S", "S", "S", "S", "S", "S", "S", "S", "S", "S", "S", "S", "S", "S", "S", "V", "V", "V", "V", "V", "V", "V", "V", "V", "V", "V", "V", "V", "V", "V", "V", "V", "V", "V", "S", "S", "S", "S", "S", "S", "S", "S", "S", "S", "S", "S", "S", "S", "S", "S", "S", "S", "S"], "positions_A": [[-10.256, -2.994, 19.145], [-10.26, -0.672, 20.382], [-10.266, -0.678, 22.894], [-8.252, -1.845, 24.57], [-10.264, -3.006, 25.89], [-6.23, -3.004, 19.138], [-6.23, -0.68, 20.379], [-6.236, -0.681, 22.891], [-4.224, -1.844, 24.571], [-6.238, -3.006, 25.888], [-8.245, 0.476, 19.139], [-8.236, 2.796, 20.381], [-8.248, 2.805, 22.894], [-6.238, 1.644, 24.572], [-8.251, 0.479, 25.888], [-10.262, 3.962, 19.167], [-10.254, 6.297, 20.388], [-10.264, 6.295, 22.9], [-8.251, 5.132, 24.576], [-10.266, 3.967, 25.888], [-4.219, 0.486, 19.141], [-4.209, 2.806, 20.383], [-4.218, 2.808, 22.895], [-2.212, 1.645, 24.575], [-4.226, 0.48, 25.889], [-6.222, 3.962, 19.146], [-6.22, 6.288, 20.385], [-6.232, 6.292, 22.897], [-4.224, 5.132, 24.577], [-6.238, 3.968, 25.891], [-8.233, 7.46, 19.161], [-8.241, 9.795, 20.382], [-8.25, 9.785, 22.894], [-6.236, 8.621, 24.574], [-8.25, 7.459, 25.889], [-0.19, 0.492, 19.167], [-0.188, 2.825, 20.385], [-0.195, 2.813, 22.896], [1.818, 1.645, 24.575], [-0.197, 0.482, 25.889], [-2.202, 3.978, 19.138], [-2.207, 6.296, 20.385], [-2.21, 6.295, 22.897], [-0.198, 5.131, 24.576], [-2.211, 3.969, 25.894], [-4.216, 7.453, 19.138], [-4.228, 9.778, 20.381], [-4.226, 9.779, 22.894], [-2.21, 8.618, 24.576], [-4.224, 7.458, 25.893], [-0.199, 7.455, 19.142], [-0.2, 9.777, 20.386], [-0.199, 9.781, 22.898], [1.817, 8.617, 24.575], [-0.196, 7.456, 25.892], [-2.216, 10.945, 19.152], [-2.212, 13.273, 20.384], [-2.211, 13.272, 22.896], [-0.198, 12.108, 24.575], [-2.212, 10.946, 25.89], [-10.818, -4.059, 15.815], [-7.648, -3.677, 15.846], [-9.54, -1.093, 15.862], [-11.431, 1.497, 15.83], [-6.356, -0.728, 15.872], [-8.268, 1.867, 15.833], [-10.173, 4.432, 15.755], [-3.157, -0.376, 15.83], [-5.086, 2.211, 15.861], [-7.017, 4.797, 15.812], [-8.926, 7.343, 15.77], [0.012, -0.012, 15.759], [-1.899, 2.552, 15.841], [-3.823, 5.147, 15.875], [-5.744, 7.72, 15.847], [-0.629, 5.508, 15.872], [-2.532, 8.094, 15.866], [-4.442, 10.652, 15.858], [-1.243, 11.029, 15.794], [-9.345, -2.909, 14.398], [-6.157, -2.571, 14.419], [-8.044, 0.017, 14.416], [-9.948, 2.578, 14.354], [-4.864, 0.363, 14.414], [-6.75, 2.95, 14.391], [-8.674, 5.52, 14.317], [-1.701, 0.735, 14.358], [-3.59, 3.315, 14.419], [-5.493, 5.884, 14.402], [-7.427, 8.459, 14.372], [-10.614, -5.855, 14.321], [-0.438, 3.696, 14.4], [-2.333, 6.247, 14.432], [-4.244, 8.801, 14.416], [-11.24, -0.351, 14.413], [-1.065, 9.165, 14.384], [-2.975, 11.726, 14.381], [-11.873, 5.133, 14.304], [-11.03, -2.186, 12.962], [-7.839, -1.824, 12.975], [-9.744, 0.72, 12.957], [-11.663, 3.281, 12.913], [-6.564, 1.1, 12.97], [-8.455, 3.663, 12.92], [-10.383, 6.253, 12.885], [-3.408, 1.484, 12.958], [-5.281, 4.048, 12.961], [-7.176, 6.627, 12.927], [-9.107, -4.741, 12.93], [-0.232, 1.865, 12.923], [-2.128, 4.423, 12.971], [-4.014, 6.982, 12.971], [-5.923, 9.562, 12.964], [-0.852, 7.331, 12.965], [-2.765, 9.901, 12.953], [-4.676, -1.465, 12.968], [-1.509, 12.852, 12.915], [-10.812, -4.039, 10.001], [-7.632, -3.672, 10.001], [-9.54, -1.102, 10.001], [-11.448, 1.469, 10.001], [-6.36, -0.734, 10.001], [-8.268, 1.836, 10.001], [-10.176, 4.406, 10.001], [-3.18, -0.367, 10.001], [-5.088, 2.203, 10.001], [-6.996, 4.773, 10.001], [-8.904, 7.344, 10.001], [0.0, 0.0, 10.001], [-1.908, 2.57, 10.001], [-3.816, 5.14, 10.001], [-5.724, 7.711, 10.001], [-0.636, 5.508, 10.001], [-2.544, 8.078, 10.001], [-4.452, 10.648, 10.001], [-1.272, 11.015, 10.001], [-9.328, -2.937, 8.564], [-6.148, -2.57, 8.564], [-8.056, 0.0, 8.564], [-9.964, 2.57, 8.564], [-4.876, 0.367, 8.564], [-6.784, 2.937, 8.564], [-8.692, 5.508, 8.564], [-1.696, 0.734, 8.564], [-3.604, 3.305, 8.564], [-5.512, 5.875, 8.564], [-7.42, 8.445, 8.564], [-10.6, -5.875, 8.564], [-0.424, 3.672, 8.564], [-2.332, 6.242, 8.564], [-4.24, 8.812, 8.564], [-11.236, -0.367, 8.564], [-1.06, 9.18, 8.564], [-2.968, 11.75, 8.564], [-11.872, 5.14, 8.564], [-11.024, -2.203, 7.115], [-7.844, -1.836, 7.115], [-9.752, 0.734, 7.115], [-11.66, 3.305, 7.115], [-6.572, 1.102, 7.115], [-8.48, 3.672, 7.115], [-10.388, 6.242, 7.115], [-3.392, 1.469, 7.115], [-5.3, 4.039, 7.115], [-7.208, 6.609, 7.115], [-9.116, -4.773, 7.115], [-0.212, 1.836, 7.115], [-2.12, 4.406, 7.115], [-4.028, 6.976, 7.115], [-5.936, 9.547, 7.115], [-0.848, 7.344, 7.115], [-2.756, 9.914, 7.115], [-4.664, -1.469, 7.115], [-1.484, 12.851, 7.115]]}}], "notes_on_the_results": {"notes": ["in the second cell, the contact's top layer has distorted, by up to 0.08 Å, as in a charge density wave that fits this cell or by the sheet's pull, while the slab's bottom was held flat, so the barriers and the step in the vacuum level include any change that this makes in the contact", "the sheet is polar, so its ionisation energy and affinity are those of the side that faces the contact; on the free sheet's far side the vacuum level differs from that side's by +1.36 eV, in r²SCAN", "in the slab's own method the sheet's valence edge lies at −0.10 eV from the Fermi level, so with 0.1 eV of smearing holes enter that band and hold the Fermi level there; the hole barrier uses HSE06's edge with its spin–orbit shift, which lies at −0.15 eV from that one"]}, "run_times": ["starting structure from the learned potential PET-MAD, 2 runs (62 to 174 atoms): 34 to 72 s each on 16 vCPUs (AMD EPYC).", "r²SCAN+rVV10 relaxation in our DFT code (62 atoms): 465 s on 16 vCPUs (AMD EPYC).", "r²SCAN+rVV10 single point in our DFT code (62 atoms): 209 s on 16 vCPUs (AMD EPYC).", "r²SCAN+rVV10 single points on the whole and its two parts in our DFT code (62 atoms): 167 s on 16 vCPUs (AMD EPYC).", "r²SCAN+rVV10 relaxation in our DFT code (174 atoms): 1,982 s on 60 vCPUs (Intel Xeon).", "r²SCAN+rVV10 single point in our DFT code (174 atoms): 497 s on 60 vCPUs (Intel Xeon).", "r²SCAN+rVV10 single points on the whole and its two parts in our DFT code (174 atoms): 276 s on 60 vCPUs (AMD EPYC)."]}